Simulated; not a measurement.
{"formula": "Y8NiSe3S4", "space_group": "R-3m", "property": "orbital make-up of the electronic states", "method": {"name": "r²SCAN, with Löwdin's projections of the states", "program": "our DFT code", "known_error": "In our tests on 61 crystals, our DFT code and VASP agreed within 0.05 eV on a centre and 1 point on a share nine times in ten, but another choice of orbitals often changes a share by 10 to 60% of itself, and typically moves a centre by 0.1 eV, or by 0.3 for an early metal's d and 0.7 for a metal's p."}, "notes": ["Our DFT code projects the states on free atoms' orbitals, made orthogonal by Löwdin's method, and our own script averages over energy, so counts and shares are approximate.", "A shell's centre is the mean energy of the middle 80% of its filled states, over all its element's atoms, and its marks are the means around their 10% and 90% points. Its count includes its share of the bonds, so a formally empty shell has one too.", "Energies are from the Fermi level, and states are counted down to −12 eV, or −17 for Y 4d, Se 4p and S 3p. A shell may have gaps between its marks, so its centre is a mean and needn't be a level. Weight in a distant band can pull a mark far out, and the centre too.", "Densities of states are of both spins, and are converged to about 5%, except beside narrow peaks and in dips. Those at the Fermi level are averaged over about 0.1 eV, so beside a steep edge they take in its tail.", "The rest of the states lies in shells that aren't named, such as most elements' outer s, or in no orbital, as between the atoms. Most metals' empty p shells aren't projected on, so their neighbours' counts and shares take in part of that weight.", "The d shell of Y is wide enough to take in part of the neighbours' states, so its weight in the filled states and at the Fermi level can be too high.", "These states are calculated without spin–orbit coupling, which would split Se 4p."], "structure": {"cell": {"a": 8.005, "c": 19.473}, "sites": [["Y", "6c", 0, 0, 0.2442], ["Y", "18h", 0.1562, 0.8438, 0.0823], ["Ni", "3a", 0, 0, 0], ["Se", "9e", 0.5, 0, 0], ["S", "3b", 0, 0, 0.5], ["S", "9d", 0.5, 0, 0.5]], "relaxed_in": "r²SCAN", "starting_structure": "a calculated one from the Alexandria database"}, "values": {"filled_shells": {"Y 4d": {"electrons_per_atom": 2.2, "centre_eV": null, "lower_mark_eV": null, "upper_mark_eV": -0.3}, "Ni 3d": {"electrons_per_atom": 8.8, "centre_eV": -2.12, "lower_mark_eV": -2.3, "upper_mark_eV": -1.8}, "Se 4p": {"electrons_per_atom": 4.6, "centre_eV": -4.93, "lower_mark_eV": -6.1, "upper_mark_eV": -4.0}, "S 3p": {"electrons_per_atom": 4.7, "centre_eV": -5.27, "lower_mark_eV": -6.3, "upper_mark_eV": -4.2}}, "states_at_the_fermi_level_per_eV_per_atom": 0.33, "mean_states_per_eV_per_atom_in_ranges_from_the_fermi_level": {"−1.5 to 0 eV": 0.33, "−0.3 to 0 eV": 0.38, "0 to 0.3 eV": 0.54, "0 to 1.5 eV": 0.51}, "shares_at_the_fermi_level_percent": {"Y 4d": 78, "S 3p": 4, "Se 4p": 3, "Ni 3d": 2, "the rest": 13}, "states_at_the_fermi_level_per_eV_per_atom_of_its_element": {"Y 4d": 0.51, "Ni 3d": 0.098, "Se 4p": 0.057, "S 3p": 0.057}}, "ground_state": {"method": "r²SCAN", "program": "our DFT code", "energy_above_hull_meV_per_atom": 23, "magnetic_order": "none"}, "notes_on_the_results": {"notes": ["Part of Y 4d lies far down, among the s bands, which pull its lower mark down to −10.0 eV, and can pull its centre too, which comes out at −3.36 eV, so neither is given as a value.", "Within 1.5 eV of the Fermi level the density of states, per eV and atom and averaged over about 0.1 eV, is highest (0.82) at the upper end of that range. Unaveraged, it is under 0.002, as in a gap or a very light band, from about −1.95 to −1.25 eV."]}, "run_times": {"this_property": ["Our DFT code, r²SCAN single point with density of states (16 atoms, 6×6×6 k-mesh, 10×10×10 k-mesh for the density of states): 37 s on 16 vCPUs (AMD EPYC)."]}}